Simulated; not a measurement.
{"formula": "CdZnSeS", "space_group": "P3m1", "property": "Raman spectrum", "method": {"name": "harmonic modes at Γ, from force constants, Born charges and Raman tensors by perturbation theory in r²SCAN, with Placzek's formula for a powder's areas at 532 nm and 300 K, off resonance", "program": "The DFT code, with our own scripts for the modes, their symmetries and their areas", "known_error": "In our tests on 40 insulators, half of 110 measured Raman lines were met within 1.4%, and nine in ten within 7%; the line of largest area was the one that is measured strongest in 8 of 10 crystals (whose spectra we took from memory), and no efficiency was set against a measured one."}, "notes": ["Strongest means of largest area. Widths aren't calculated, and a narrow line may stand taller.", "Only a few kinds of bond are examined in naming a mode's motion, so it may also stretch others.", "Stability away from Γ wasn't calculated.", "The remaining notes are on the crystal's structure and ground state.", "The gap in r²SCAN is typically 20 to 30% too narrow, by our tests."], "caution": "Some of these results are doubtful; see the notes after them.", "structure": {"cell": {"a": 4.041, "c": 6.775}, "sites": [["Cd", "1a", 0, 0, 0], ["Zn", "1b", "1/3", "2/3", 0.4721], ["Se", "1b", "1/3", "2/3", 0.833], ["S", "1a", 0, 0, 0.3733]], "relaxed_in": "r²SCAN", "starting_structure": "a calculated one from the Materials Project"}, "values": {"lines_allowed_by_symmetry": 6, "strongest_line_cm-1": 162, "strongest_line_percent_of_area": 77, "strongest_line_efficiency_1e-9_per_cm_per_sr": 420, "total_efficiency_1e-9_per_cm_per_sr": 550, "lines": [{"frequency_cm-1": 47, "symmetry": "E", "area_percent_of_strongest": null, "kinetic_energy_and_motion": "Zn 49%, Cd 24%, S 17%"}, {"frequency_cm-1": 162, "symmetry": "A1", "area_percent_of_strongest": 100, "kinetic_energy_and_motion": "Cd 51%, Zn 34%"}, {"frequency_cm-1": 183, "symmetry": "E", "area_percent_of_strongest": 6, "kinetic_energy_and_motion": "Se 62%, Cd 37%"}, {"frequency_cm-1": 208, "symmetry": "A1", "area_percent_of_strongest": 3, "kinetic_energy_and_motion": "Se 52%, Zn 43%; stretches Zn–Se"}, {"frequency_cm-1": 218, "symmetry": "E", "area_percent_of_strongest": 12, "kinetic_energy_and_motion": "S 72%, Zn 28%; stretches Zn–S"}, {"frequency_cm-1": 278, "symmetry": "A1", "area_percent_of_strongest": 9, "kinetic_energy_and_motion": "S 86%"}], "optical_modes_by_where_symmetry_allows_them": {"Raman and infrared": "3A1 + 3E"}, "mean_electronic_permittivity": 6.01}, "ground_state": {"method": "r²SCAN", "program": "dft", "energy_above_hull_meV_per_atom": 87, "magnetic_order": "none"}, "notes_on_the_results": {"notes": ["Its lines under 50 cm⁻¹ aren't counted among the strongest, in the shares or in the efficiencies. They lie close to the laser's own line, and their areas go nearly as the inverse square of an unsure frequency. As calculated, and in percent of the strongest line above 50 cm⁻¹, the area is 25 at 47 cm⁻¹.", "In the vibration at 162 cm⁻¹, with the largest move of an atom taken as 0.1 Å, the first-order changes of length include +0.03 Å for Zn–S (2.43 Å long), −0.04 Å for Zn–Se (2.45 Å long), +0.08 Å for Cd–S (2.53 Å long) and −0.07 Å for Cd–Se (2.59 Å long).", "With a least direct gap of only 1.15 eV in r²SCAN, the Raman strengths are rough, and in our test a gap of 1.2 eV gave ZnO the wrong strongest line. They grow fast as a gap narrows, so any error in the gap shows in them, and a laser of 2.33 eV that is near the real gap, or above it, gives other strengths, by resonance.", "Polar modes are given at their transverse frequencies, with only the Raman area that is scattered within about 15 cm⁻¹ of those. Their longitudinal and oblique waves scatter at other frequencies, up to 305 cm⁻¹, and are left out of the lines, the total and the shares."]}, "run_times": {"this_property": ["r²SCAN DFPT Γ-point phonons, permittivity and Born charges with their ground state (4 atoms, 288 k-points, 1,125-point k-mesh for the density and further k-points of its own for the field's response): 34 s on 16 vCPUs (AMD EPYC).", "r²SCAN DFPT Raman tensors and χ⁽²⁾ with their ground state (4 atoms, 144 k-points, 1,008-point k-mesh for the density and further k-points of its own for the field's response): 2.8 min on 16 vCPUs (AMD EPYC).", "Together these used 54 vCPU-minutes."]}}